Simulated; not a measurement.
{"formula": "MgMo2Rh3", "space_group": "P4/mmm", "property": "relaxed structure and formation energy", "method": {"name": "r²SCAN", "program": "dft", "known_error": "On alloys and other crystals with few anions or none in our tests, it missed measured formation enthalpies by 0.05 eV per atom and volumes by 1.5% on average. Its competing phases and elements may have used any of our builds. Put on one zero, their energies agreed within 0.13 meV per atom in nine of ten, but about one magnetic run in fifty ended in another state."}, "notes": ["A learned potential took the relaxation's first steps, and DFT finished it. No distortion of lower symmetry was looked for, except any that an order of spins or orbitals brings, so the crystal may be unstable against one.", "The hull is built from a list of measured and predicted phases of these elements, in the same method. Most of those were relaxed by a learned potential and then loosely by DFT, which in a few left the potential's cell as it was.", "In our tests the cohesive energies of 22 transition metals missed by 0.4 eV per atom on average, and a compound carries its elements' errors in proportion.", "The states at the Fermi level are averaged over about 0.1 eV.", "A label such as Rh1 counts that element's sites, in the structure's order.", "The formation energy is relative to hcp Mg, bcc Mo and fcc Rh.", "Our list of phases has no other structure of this formula, so none was compared."], "structure": {"cell": {"a": 2.803, "c": 11.158}, "sites": [["Mg", "1a", 0, 0, 0], ["Mo", "2g", 0, 0, 0.3286], ["Rh", "1d", 0.5, 0.5, 0.5], ["Rh", "2h", 0.5, 0.5, 0.1688]], "relaxed_in": "r²SCAN", "before_relaxation": {"source": "a calculated one from the Alexandria database", "space_group": "P4/mmm", "cell": {"a": 2.822, "c": 11.295}, "sites": [["Mg", "1a", 0, 0, 0], ["Mo", "2g", 0, 0, 0.329], ["Rh", "1d", 0.5, 0.5, 0.5], ["Rh", "2h", 0.5, 0.5, 0.1691]]}}, "values": {"formation_energy_eV_per_atom": -0.268, "energy_above_hull_meV_per_atom": 38, "cohesive_energy_eV_per_atom": 5.15, "band_gap_eV": 0.0, "states_at_fermi_level_per_eV_per_atom": 0.6, "unenhanced_sommerfeld_coefficient_mJ_per_K2_per_mol_of_atoms": 1.41, "density_g_per_cm3": 9.94, "volume_Å3_per_atom": 14.61, "magnetic_order": "none", "dimensions_of_bonding": 3, "is_polar": false, "nearest_neighbours_Å": {"Mo–Rh": 2.67, "Mg–Rh": 2.73}, "neighbours": {"Mg": "8 Rh at 2.73 Å and 4 Mg at 2.80 Å [cuboctahedron]", "Mo": "8 Rh (4 at 2.67 and 4 at 2.75 Å) and 4 Mo at 2.80 Å [cuboctahedron]", "Rh1": "8 Mo at 2.75 Å and 4 Rh at 2.80 Å [cuboctahedron]", "Rh2": "4 Mo at 2.67 Å, 4 Mg at 2.73 Å and 4 Rh at 2.80 Å [cuboctahedron]"}, "shortest_distances_of_other_pairs_Å": {"Mg–Mo": 3.67}, "lowest_mixture_of_other_formulas": [{"formula": "MoRh2", "space_group": "Pnma", "share_of_atoms": 0.45, "formation_energy_eV_per_atom": -0.256, "structure_is_from": "Alexandria"}, {"formula": "Mg5MoRh6", "space_group": "Immm", "share_of_atoms": 0.4, "formation_energy_eV_per_atom": -0.477, "structure_is_by_analogy": true}, {"formula": "Mo", "share_of_atoms": 0.15}], "energy_above_that_mixture_meV_per_atom": 38}, "notes_on_the_results": {"notes": ["No lower state came from starting with parallel or opposed spins."]}, "run_times": {"relaxation_and_ground_state": ["The learned potential PET-MAD, first guess at the structure, which DFT may not use (6 atoms): 15 s on 4 vCPUs (AMD EPYC).", "r²SCAN single point, 12 runs: from 7 s (6 atoms, 98 k-points, spin-polarised) to 37 s (12 atoms, 196 k-points, spin-polarised, light settings) on 4 vCPUs (Intel Xeon), summing to 4.1 min.", "r²SCAN relaxation (6 atoms, 484 k-points, 5 steps): 12 s on 4 vCPUs (Intel Xeon).", "r²SCAN relaxation (6 atoms, 972 k-points, 4 steps): 10 s on 16 vCPUs (AMD EPYC).", "r²SCAN single point with band energies (6 atoms, 484 k-points, bands at 241 k-points): 17 s on 4 vCPUs (Intel Xeon).", "Together these used 22 vCPU-minutes."]}}